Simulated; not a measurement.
{"formula": "CaHCl2", "space_group": "C2/m", "property": "effective masses", "method": {"name": "r²SCAN+rVV10 without spin–orbit coupling or phonons, as the bare bands' conductivity masses, averaged over each edge's carriers at 300 K", "program": "The DFT code and BoltzTraP2 26.3.1", "known_error": "We have no test on bands as narrow as its holes', whose masses depend strongly on the functional, and whose real carriers often hop as small polarons, while in our tests the electrons' masses of 12 semiconductors were 8% off HSE06's."}, "notes": ["A carrier's mass is the harmonic mean over directions.", "The distance to the next band is the least at one k-point, among the states within 0.1 eV of the edge.", "Coordinates of k are in the reciprocal axes of the conventional cell.", "The remaining notes are on the crystal's structure and ground state.", "The gap of a halide in r²SCAN+rVV10 is typically 25 to 35% too narrow, by our tests."], "caution": "The crystal's structure or ground state is in some doubt; see the notes after the results.", "structure": {"cell": {"a": 13.998, "b": 4.122, "c": 7.158, "beta": 117.95}, "sites": [["Ca", "4i", 0.2339, 0, 0.2367], ["H", "4i", 0.0018, 0, 0.9496], ["Cl", "4i", 0.1461, 0, 0.8019], ["Cl", "4i", 0.3655, 0, 0.6671]], "relaxed_in": "r²SCAN+rVV10", "starting_structure": "a calculated one from the Open Quantum Materials Database"}, "values": {"electron_mass_mₑ": 1.3, "electron_masses_by_direction_mₑ": {"at 13° from c": 0.84, "along b": 1.3, "at 13° from the normal to the bc plane": 3.1}, "electron_density_of_states_mass_mₑ": 2.3, "effective_density_of_conduction_states_at_300_K_per_cm3": 8.8e+19, "conduction_bottom_at": "near k = (0, 0.44, 0.5)", "distance_to_the_next_conduction_band_eV": 0.13, "hole_mass_mₑ": 3.4, "hole_masses_by_direction_mₑ": {"at 8° from the normal to the bc plane": 1.9, "along b": 5.1, "at 8° from c": 6.6}, "hole_density_of_states_mass_mₑ": 5.9, "effective_density_of_valence_states_at_300_K_per_cm3": 3.6e+20, "valence_top_at": "near k = (0.19, 0, −0.28)", "distance_to_the_next_valence_band_eV": 0.01}, "ground_state": {"method": "r²SCAN+rVV10", "program": "dft", "energy_above_hull_meV_per_atom": 38, "magnetic_order": "none"}, "notes_on_the_results": {"notes": ["The remaining notes are on the crystal's structure and ground state.", "The crystal's relaxation began in space group P-1 with 8 atoms in the primitive cell, and ended within 0.03 Å of the higher symmetry of space group C2/m.", "The crystal's strongest bonds, judged by their lengths, formed layers before its relaxation, and now form a three-dimensional network."]}, "run_times": {"this_property": ["r²SCAN+rVV10 single point with band energies, 2 runs (8 atoms, 48 k-points): 7 s (bands at 2 k-points) and 8 s (bands at 85 k-points) on 4 vCPUs.", "r²SCAN+rVV10 single point with band energies, 4 runs (8 atoms, 48 k-points): from 4 s (bands at 295 k-points) to 10 s (bands at 320 k-points) on 16 vCPUs, summing to 26 s.", "BoltzTraP2, band interpolation and Boltzmann transport (8 atoms, 6 bands, 603 irreducible k-points): 9 s on 4 vCPUs (Intel Xeon).", "Together these used 8.5 vCPU-minutes."]}}